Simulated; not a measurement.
{"formula": "YIr6B5", "space_group": "C2/m", "property": "Bader charges", "method": {"name": "r²SCAN, with Bader's analysis of the density", "program": "our DFT code", "known_error": "In our tests on over 100 crystals, our DFT code's and VASP's mean charges of an element differed by 0.01 e in the median, and by about 0.3 e at most, in perchlorates, where our DFT code's match a calculation with all the electrons."}, "notes": ["Sites are numbered by element in the order of the structure's list, and are given only where an element's atoms differ by 0.05 e or more.", "A Bader charge is not an oxidation state: in a salt it's usually smaller, and in an alloy it also counts how the atoms share the space.", "Our own script averages the atoms' charges, and gives any maximum of the density on a bond between two like atoms of a non-metal or metalloid to those atoms.", "Electrons between the atoms, as in an electride, count as an atom's unless the density has a maximum there.", "The values leave out spin–orbit coupling."], "structure": {"cell": {"a": 5.803, "b": 9.388, "c": 6.319, "beta": 117}, "sites": [["Y", "2a", 0, 0, 0], ["Ir", "4i", 0.3636, 0, 0.7394], ["Ir", "8j", 0.1261, 0.2541, 0.7478], ["B", "2d", 0, 0.5, 0.5], ["B", "4g", 0, 0.3205, 0], ["B", "4h", 0, 0.0951, 0.5]], "relaxed_in": "r²SCAN", "starting_structure": "a calculated one from the Alexandria database"}, "values": {"mean_charges_e": {"Y": 1.88, "Ir": -0.54, "B": 0.27}, "charges_of_unlike_sites_e": {"Ir1": -0.61, "Ir2": -0.5, "B1": 0.41, "B2": 0.21, "B3": 0.27}, "mean_basin_volumes_Å3": {"Y": 14.0, "Ir": 17.5, "B": 6.9}}, "ground_state": {"method": "r²SCAN", "program": "our DFT code", "energy_above_hull_meV_per_atom": 27, "magnetic_order": "none"}, "run_times": {"this_property": ["Our DFT code, r²SCAN single point with Bader charges (12 atoms, 648 k-points): 25 s on 16 vCPUs (AMD EPYC)."]}}